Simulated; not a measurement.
{"formula": "GaN", "space_group": "F-43m", "property": "the electronic and static permittivities, Born charges and optical vibrations at Γ", "method": {"name": "a repeat of the dielectric response, starting from the crystal as relaxed in r²SCAN", "program": "VASP 6.6.1", "run_in": "r²SCAN", "the_first_calculation_was_run_in": "r²SCAN", "as_run": ["VASP calculated the response to a field from finite fields, and the vibrations at Γ from displacements in r²SCAN, for the crystal as our DFT code relaxed it."], "by_quantity": ["birefringence: r²SCAN, of the electrons alone, at long wavelengths; in size", "refractive index: r²SCAN, of the electrons alone, at long wavelengths"], "the_first_calculation_in_general": "Perturbation theory gives the electronic permittivity and, except in most magnets, the Born charges. Where it can't take the ground state's functional, another stands in. Harmonic vibrations give the ions' part. Against measurements, r²SCAN's electronic permittivity was typically 5% off (HSE06's 2%), at worst 31% high or 66% low, and the top frequency 3%. Across 120 crystals, r²SCAN's static permittivity was typically 4% off below 20, and 21% above. Our DFT code gives the electrons' response and force constants. A repeat uses VASP. Our own scripts take slopes where runs give only forces or Berry phases, impose symmetry and sum rules, find the modes, and apply Gonze and Lee's formulas.", "caveats": ["VASP's response to a field is on a fixed k-mesh, and unlike our DFT code's has no test of its own error."]}, "notes": ["VASP calculated the response to a field from finite fields, and the vibrations at Γ from displacements in r²SCAN, for the crystal as our DFT code relaxed it.", "VASP's response to a field is on a fixed k-mesh, and unlike our DFT code's has no test of its own error. We set its finite fields up to 2.5 times as strong as those from which VASP warns of tunnelling."], "values": {"electronic_permittivity": 5.47, "static_permittivity": 9.9, "refractive_index": 2.338, "birefringence": 0, "lowest_optical_vibration_at_Γ_in_cm⁻¹": 548, "highest_vibration_at_Γ_without_the_longitudinal_shift_in_cm⁻¹": 548, "highest_vibration_at_Γ_with_the_longitudinal_shift_in_cm⁻¹": 737}, "structure": {"cell": {"a": 4.498}, "sites": [["Ga", "4a", 0, 0, 0], ["N", "4c", 0.25, 0.25, 0.25]], "relaxed_in": "r²SCAN", "starting_structure": "a calculated one from the Open Quantum Materials Database"}, "notes_on_the_results": {"notes": ["Electronic permittivity ε∞, with the ions held: 5.47. Well below the gap and above the vibrations, the mean gives a refractive index of 2.338.", "Born charges in e, as means over directions: Ga +2.67, N −2.67.", "Static permittivity, with the ions free and the cell held: 9.87. The ions' part comes from the vibration at 548 cm⁻¹, whose kinetic energy is 83% N and 17% Ga.", "Optical vibrations at Γ, without the longitudinal shift, in cm⁻¹: 548* (×3). Those marked * are infrared-active. With the field that a long polar wave brings, the highest frequency in any direction is 737 cm⁻¹."]}, "run_times": {"this_calculation": ["VASP, r²SCAN finite-field permittivity and Born charges with their ground state (2 atoms, 9×9×9 k-mesh): 24 min on 16 vCPUs (Intel Xeon).", "VASP, r²SCAN forces in one displaced cell for Γ phonons, 4 runs (2 atoms, 9×9×9 k-mesh): 14 to 18 s each on 16 vCPUs, summing to 62 s.", "Together these used 6.7 vCPU-hours."]}}